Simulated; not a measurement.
{"formula": "Mo3Al8", "space_group": "C2/m", "property": "dilute substitutional solute", "of": {"solute": "Pd"}, "method": {"name": "r²SCAN supercell, relaxed in a fixed cell and corrected for its strain", "program": "dft", "known_error": "In pure non-magnetic metals, plain r²SCAN missed 22 measured heats of solution by 0.13 eV on average and up to 0.5, 32 changes of volume by 0.6 Å³ and up to 3.8, with transition metals' the worst, and 18 bindings with a vacancy by 0.07 eV and up to 0.2, and all three heats at saturation were 0.3 to 0.7 eV too high; no compound was checked."}, "notes": ["One atom of Pd took the place of one of Mo or Al in a supercell of 66 atoms that repeats every 9.9 Å, and the atoms were relaxed in the fixed cell. Each of six unlike sites was calculated.", "An element's sites are numbered in the order in which the structure lists them."], "caution": "Some of these results are doubtful; see the notes after them.", "values": {"replaces": "Mo", "site": ["Mo", "4i", 0.0947, 0, 0.6595], "heat_of_solution_from_its_element_eV": -1.0, "chemical_potential_of_the_replaced_atom_for_that_heat_from_its_element_eV": -0.94, "heat_of_solution_at_saturation_eV": 0.77, "change_of_volume_Å3_per_solute_atom": 0.1}, "structure": {"cell": {"a": 9.174, "b": 3.632, "c": 10.027, "beta": 100.9}, "sites": [["Mo", "2a", 0, 0, 0], ["Mo", "4i", 0.0947, 0, 0.6595], ["Al", "4i", 0.1865, 0, 0.2777], ["Al", "4i", 0.2723, 0, 0.9098], ["Al", "4i", 0.3681, 0, 0.5418], ["Al", "4i", 0.4604, 0, 0.1795]], "relaxed_in": "r²SCAN", "starting_structure": "a calculated one from the Materials Project"}, "ground_state": {"method": "r²SCAN", "program": "dft", "energy_above_hull_meV_per_atom": 0, "magnetic_order": "none"}, "notes_on_the_results": {"notes": ["Its heat of solution on Mo2 is −1.00 eV, counted from fcc Pd (space group Fm-3m, ferromagnetic in r²SCAN, unlike the real metal; the moments lower that metal by about 10 meV per Pd atom), so dissolving it gives off heat. That is for the growth of the host that favours the solute most, with a chemical potential, counted from the element at 0 K, of −0.94 eV for Mo, in equilibrium with solid MoAl₃ from the Materials Project. The heat would be −0.56 eV on Mo1, −0.32 eV on Al2, 0.10 eV on Al1, 0.43 eV on Al3 and 0.88 eV on Al4, in the growth that favours each. So those differences needn't be site preferences. The Pd prefers the site of Mo2 to that of Al2 by 0.96 eV where the host is grown poorest in Mo, and the site of Al2 to that of Mo2 by 0.07 eV where it is poorest in Al. At saturation the heat on Mo2 is 0.77 eV, with chemical potentials, counted from the elements at 0 K, of −1.77 eV for Pd and −0.94 eV for Mo, in equilibrium with solid MoAl₃ from the Materials Project and solid Pd₂Al₃ from the Materials Project. The higher the heat at saturation, the less dissolves.", "With the Pd on Mo2, relaxing moves the nearest atoms: 11 Al by between 0.13 Å inwards and 0.08 Å outwards. The Pd ends 0.27 Å off the site, and as nearest neighbours has 11 Al at 2.62 to 3.01 Å. By the cell's stress and the host's bulk modulus, each atom of Pd would hardly change the crystal's volume, by 0.1 Å³. The Pd has next to no moment.", "On Mo1 the Pd would change the volume by +1.9 Å³, and has 12 Al at 2.59 to 3.04 Å. On Al2 it would change the volume by −0.9 Å³, and has 8 Al at 2.57 to 2.86 Å and 4 Mo at 2.91 to 2.97 Å. On Al1 it would change the volume by −0.3 Å³, and has 8 Al at 2.60 to 2.82 Å and 4 Mo at 2.85 to 3.04 Å. On Al3 it would change the volume by +0.1 Å³, and has 7 Al at 2.57 to 2.96 Å and 5 Mo at 2.87 to 2.97 Å.", "No site between the atoms was calculated. Each cell was relaxed again after the Pd had been pushed 0.3 Å off its place, so that no symmetry could hold it. That gained no more than 0.02 eV. A lower form may still have been missed. Zero-point motion and the entropy of vibrations are left out.", "Only the neutral solute was calculated. The host's bands only touch or overlap slightly, so the real crystal may have a gap, and a charged solute may then cost less.", "The remaining notes are on the crystal's structure and ground state.", "The ground state's bands, in r²SCAN, touch or overlap only slightly, and that functional can close a real gap."]}, "run_times": {"this_property": ["Choice of a supercell: 2 s on 16 vCPUs (AMD EPYC).", "r²SCAN single point, 15 runs: from 21 s (11 atoms, 960 k-points) to 7.1 min (66 atoms, 160 k-points, spin-polarised) on 16 vCPUs (AMD EPYC), summing to 28 min.", "r²SCAN relaxation in a fixed cell, 19 runs (66 atoms, 18 k-points): from 22 s (4 steps) to 2.9 min (spin-polarised, 9 steps) on 16 vCPUs (AMD EPYC), summing to 17 min.", "Together these used 12 vCPU-hours.", "Its runs, timed or not, include those on the perfect crystal, but not any shared ones behind its elements' energies and its competing phases."]}}